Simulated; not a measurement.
{"formula": "MnSO3", "space_group": "P2_1/c", "property": "orbital make-up of the electronic states", "method": {"name": "r²SCAN+U (U = 1.7 eV on Mn), with Löwdin's projections of the states", "program": "our DFT code", "known_error": "In our tests on eleven compounds of Cr to Ni, VASP's U, which acts on other orbitals than our DFT code's, gave the d states 1 to 9 points more of the valence edge, in one made the lowest empty state another band's, and moved the d states' centre up by up to 0.4 eV and the anion's p down by up to 0.6 in the five where those were compared, while another choice of orbitals often changes a share by 10 to 60% of itself."}, "notes": ["Our DFT code projects the states on free atoms' orbitals, made orthogonal by Löwdin's method, and our own script averages over energy, so counts and shares are approximate.", "A shell's centre is the mean energy of the middle 80% of its filled states, over all its element's atoms, and its marks are the means around their 10% and 90% points. Its count includes its share of the bonds, so a formally empty shell has one too.", "What a shell has below the lowest energy that is counted, as in the 2s bands of N, O and F, is left out, so its count can be short.", "Energies are from the valence-band top, and states are counted down to −12 eV. A shell may have gaps between its marks, so its centre is a mean and needn't be a level. Weight in a distant band can pull a mark far out, and the centre too.", "The U lowers the filled states of the shell that it acts on and raises the empty ones, so these figures depend on its size.", "The shares of the highest filled and the lowest empty state are means over any states that are degenerate with them. Those within 0.3 eV can differ, since a flatter band nearby can outweigh that state.", "The rest of the states lies in shells that aren't named, such as most elements' outer s, or in no orbital, as between the atoms. Most metals' empty p shells aren't projected on, so their neighbours' counts and shares take in part of that weight.", "The remaining notes are on the crystal's structure and ground state.", "In our tests on oxides of divalent Mn or Ni, the gap in r²SCAN with a U was mostly too narrow, by up to 1.8 eV.", "r²SCAN+U can choose the wrong magnetic order, or give one to a crystal that really has none."], "values": {"filled_shells": {"Mn 3d": {"electrons_per_atom": 5.2, "centre_eV": -2.26, "lower_mark_eV": -4.8, "upper_mark_eV": -0.6}, "S 3p": {"electrons_per_atom": 2.1, "centre_eV": -5.61, "lower_mark_eV": -7.5, "upper_mark_eV": -0.9}, "O 2p": {"electrons_per_atom": 5.0, "centre_eV": -4.12, "lower_mark_eV": -7.9, "upper_mark_eV": -1.1}}, "shares_within_0.3_eV_of_the_valence_band_top_percent": {"O 2p": 48, "Mn 3d": 38, "S 3p": 6, "the rest": 8}, "shares_within_0.3_eV_of_the_conduction_band_bottom_percent": {"Mn 3d": 50, "S 3p": 23, "O 2p": 9, "the rest": 19}, "shares_of_the_highest_filled_state_percent": {"O 2p": 49, "Mn 3d": 39, "S 3p": 5, "the rest": 6}, "shares_of_the_lowest_empty_state_percent": {"Mn 3d": 51, "S 3p": 23, "O 2p": 8, "the rest": 18}}, "structure": {"cell": {"a": 5.439, "b": 12.251, "c": 8.271, "beta": 100.74}, "sites": [["Mn", "4e", 0.1136, 0.2452, 0.1551], ["Mn", "4e", 0.3308, 0.5784, 0.1167], ["S", "4e", 0.0833, 0.5206, 0.7435], ["S", "4e", 0.4821, 0.6752, 0.5121], ["O", "4e", 0.0276, 0.5955, 0.2602], ["O", "4e", 0.0948, 0.079, 0.6578], ["O", "4e", 0.2683, 0.7396, -0.002], ["O", "4e", 0.2777, 0.2413, 0.9213], ["O", "4e", 0.3308, 0.5166, 0.8686], ["O", "4e", 0.4732, 0.1588, 0.1653]], "relaxed_in": "r²SCAN+U (U = 1.7 eV on Mn)", "starting_structure": "a measured one from the Crystallography Open Database"}, "ground_state": {"method": "r²SCAN+U", "program": "our DFT code", "energy_above_hull_meV_per_atom": 93, "magnetic_order": "antiferromagnetic"}, "run_times": {"this_property": ["Our DFT code, r²SCAN+U single point with density of states (80 atoms, 3×3×3 k-mesh, 210-point k-mesh for the density of states, spin-polarised): 9.8 min on 16 vCPUs (AMD EPYC)."]}}